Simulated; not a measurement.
{"formula": "BaZnWF7", "space_group": "P2_1/c", "property": "orbital make-up of the electronic states", "method": {"name": "r²SCAN+U (U = 3 eV on W), with Löwdin's projections of the states", "program": "our DFT code", "known_error": "In our tests on eleven compounds of Cr to Ni, VASP's U, which acts on other orbitals than our DFT code's, gave the d states 1 to 9 points more of the valence edge, in one made the lowest empty state another band's, and moved the d states' centre up by up to 0.4 eV and the anion's p down by up to 0.6 in the five where those were compared, while another choice of orbitals often changes a share by 10 to 60% of itself."}, "notes": ["Our DFT code projects the states on free atoms' orbitals, made orthogonal by Löwdin's method, and our own script averages over energy, so counts and shares are approximate.", "A shell's centre is the mean energy of the middle 80% of its filled states, over all its element's atoms, and its marks are the means around their 10% and 90% points. Its count includes its share of the bonds, so a formally empty shell has one too.", "What a shell has below the lowest energy that is counted, as in the 2s bands of N, O and F, is left out, so its count can be short.", "In our tests against measurement (in arXiv:1505.05245 and arXiv:2007.11150), r²SCAN put the d states of Zn and Cd 1.6 to 3.2 eV too high.", "Energies are from the valence-band top, and states are counted down to −12 eV, or −17 for Ba 5p and Zn 3d. A shell may have gaps between its marks, so its centre is a mean and needn't be a level. Weight in a distant band can pull a mark far out, and the centre too.", "The U lowers the filled states of the shell that it acts on and raises the empty ones, so these figures depend on its size.", "The shares of the highest filled and the lowest empty state are means over any states that are degenerate with them. Those within 0.3 eV can differ, since a flatter band nearby can outweigh that state.", "The empty d shell of Ba is projected on for the shares, and not for the counts.", "The d shell of Ba is wide enough to take in part of the neighbours' states, so its weight in the filled states can be too high.", "These states are calculated without spin–orbit coupling, which would split Ba 5p and W 5d.", "The remaining notes are on the crystal's structure and ground state.", "The gap in r²SCAN+U may be too narrow, but a U on Mo or W can also open a gap in a crystal that is really a metal.", "The magnetic orders were compared without spin–orbit coupling, which is strong on W, and can change which is lowest.", "r²SCAN+U can choose the wrong magnetic order, or give one to a crystal that really has none."], "caution": "Some of these results are doubtful; see the notes after them.", "structure": {"cell": {"a": 5.656, "b": 10.124, "c": 9.765, "beta": 92.5}, "sites": [["Ba", "4e", 0.2389, 0.1759, 0.0048], ["Zn", "4e", 0.1858, 0.6061, 0.8078], ["W", "4e", 0.3044, 0.6105, 0.1825], ["F", "4e", 0.0058, 0.7123, 0.2451], ["F", "4e", 0.0984, 0.5406, 0.6282], ["F", "4e", 0.1356, 0.0635, 0.6209], ["F", "4e", 0.2375, 0.7008, 0.9909], ["F", "4e", 0.3705, 0.0466, 0.38], ["F", "4e", 0.3991, 0.538, 0.3724], ["F", "4e", 0.4752, 0.7162, 0.7463]], "relaxed_in": "r²SCAN+U (U = 3 eV on W)", "starting_structure": "a calculated one from the Alexandria database"}, "values": {"filled_shells": {"Ba 5p": {"electrons_per_atom": 6.0, "centre_eV": -11.74, "lower_mark_eV": -11.8, "upper_mark_eV": -10.9}, "Zn 3d": {"electrons_per_atom": 10.0, "centre_eV": -5.26, "lower_mark_eV": -6.8, "upper_mark_eV": -3.1}, "W 5d": {"electrons_per_atom": 3.8, "centre_eV": -2.35, "lower_mark_eV": -6.8, "upper_mark_eV": 0.0}, "F 2p": {"electrons_per_atom": 5.7, "centre_eV": -4.97, "lower_mark_eV": -6.8, "upper_mark_eV": -3.3}}, "shares_within_0.3_eV_of_the_valence_band_top_percent": {"W 5d": 73, "F 2p": 25, "the rest": 2}, "shares_within_0.3_eV_of_the_conduction_band_bottom_percent": {"F 2p": 6, "W 5d": 1, "Ba 5d": 1, "the rest": 92}, "shares_of_the_highest_filled_state_percent": {"W 5d": 72, "F 2p": 26, "the rest": 2}, "shares_of_the_lowest_empty_state_percent": {"F 2p": 4, "W 5d": 1, "Ba 5d": 1, "the rest": 94}}, "ground_state": {"method": "r²SCAN+U", "program": "our DFT code", "energy_above_hull_meV_per_atom": 40, "magnetic_order": "antiferromagnetic", "kind_of_order_is_decided_in_this_method": false}, "notes_on_the_results": {"notes": ["The highest energy at which Ba 5p holds most of the states is −11.61 eV, and the next band begins 4.05 eV above that.", "The rest of the states lies in shells that aren't named, such as most elements' outer s, or in no orbital, as between the atoms. At the conduction-band bottom it is so large that the named shells are a poor description. Most metals' empty p shells aren't projected on, so their neighbours' counts and shares take in part of that weight.", "The remaining notes are on the crystal's structure and ground state.", "The lowest calculated mixture of competing phases rests on the fitted energy of W, with which that metal's compounds are usually off by 0.1 eV for each of its atoms, and seldom by over 0.3. Alloys and other metal-rich compounds of W are left out in r²SCAN+U, and one of them might lower the mixture.", "The magnetic order is undecided, since the lowest states are too close to rank with confidence.", "The gap depends on the order: in r²SCAN+U and on the same k-points, another state, with a net moment of 1.5 μB per formula unit, has a gap that is 0.14 eV narrower.", "The ground state's band edges weren't searched for again with spin–orbit coupling, so its gap with that may be too wide."]}, "run_times": {"this_property": ["Our DFT code, r²SCAN+U single point with density of states, 2 runs (40 atoms, 45 k-points, 360-point k-mesh for the density of states, spin-polarised): 8.2 to 9.7 min each on 16 vCPUs.", "Of these, the runs added for the analysis of the shells (methods run: r²SCAN+U) used 2.6 vCPU-hours.", "Of these, the runs added for the analysis of the band edges (methods run: r²SCAN+U) used 2.2 vCPU-hours.", "A calculation may also rest on runs that weren't added for it."]}}